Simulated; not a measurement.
{"formula": "Ba(ClO3)2", "space_group": "Fdd2", "property": "lattice thermal conductivity", "of": {"temperature_K": 300}, "method": {"name": "the phonons' Boltzmann equation with three-phonon, four-phonon and isotope scattering, and wave-like tunnelling between branches, on forces from r²SCAN", "program": "The DFT code, phono3py 4.13 and FourPhonon 1.3, with our own scripts for the force constants", "known_error": "In our tests near 300 K, some in PBEsol, crystals that were too anharmonic for this method or had imaginary modes came out at 0.3 to 4 times the measured value."}, "notes": ["The crystal is taken as perfectly ordered, and any mixing of its elements on one kind of site, as in a solid solution, would usually lower the conductivity, and greatly if their masses differ widely.", "An element's sites are numbered in the order in which the structure lists them.", "Wavevectors q are in the reciprocal axes of the conventional cell.", "The remaining notes are on the crystal's structure and ground state.", "The gap in r²SCAN is typically 20 to 30% too narrow, by our tests."], "caution": "Some of these results are doubtful; see the notes after them.", "structure": {"cell": {"a": 11.821, "b": 13.448, "c": 7.692}, "sites": [["Ba", "8a", 0, 0, 0], ["Cl", "16b", 0.0504, 0.2304, 0.6898], ["O", "16b", 0.0224, 0.3575, 0.2329], ["O", "16b", 0.0331, 0.1922, 0.1303], ["O", "16b", 0.1194, 0.2032, 0.5374]], "relaxed_in": "r²SCAN", "starting_structure": "a calculated one from the Materials Project"}, "values": {"conductivity_W_per_m_K": null}, "ground_state": {"method": "r²SCAN", "program": "dft", "energy_above_hull_meV_per_atom": 131, "magnetic_order": "none"}, "notes_on_the_results": {"notes": ["The conductivity isn't settled, since the calculation gives its phonons a mean width of 46.7% of their frequencies, counting none as over 100%, which is too wide for the method, whose limit is 8%. That width may be the method's error, since the crystal has stiff bonds, with phonons up to 1077 cm⁻¹, and where such bonds swing, as in a molecular ion, this method can overstate four-phonon scattering. Without four-phonon scattering, whose calculated rates are unsure once they are so high, the mean width would be 5.5%. The fitted force constants give no imaginary phonon.", "The solution itself came to 0.62 W/(m K), as a mean over directions. That and the figures below may be far off, and count as no values. In our tests, crystals that were too anharmonic mostly came out at 0.4 to 0.9 times their measured conductivities, but CuI at 4 times. The force constants were fitted to the forces in 78 randomly displaced supercells, with Born charges found by perturbation theory with r²SCAN.", "By direction, the solution came to 0.65 W/(m K) along a, 0.54 along b and 0.67 along c.", "The heat capacity is 1.76 MJ/(m³ K). In displacements as large as classical thermal motion's, the cubic forces are 16% of the harmonic ones. The strongest bonds set that figure, which says little of a loosely held atom. Over all the modes, most of which carry little heat, the phonons' widths are on average 46.7% of their frequencies, and would be 5.5% without four-phonon scattering. Four-phonon collisions make 72% of the scattering of those that carry the heat.", "Half of the heat is carried by phonons below 24 cm⁻¹, and nine tenths below 189, in a spectrum that reaches 1077 and whose widest gap runs from 615 to 901. Half is carried by free paths of over 1.1 nm, in modes that hold 0.38% of the heat capacity. Half is carried by phonons that are faster than 1.8 km/s, and half by those that live longer than 0.83 ps. These medians follow whichever modes still carry the heat, so more scattering can raise them.", "By frequency, in steps of 100 cm⁻¹ from zero, the shares of the heat are 81, 11, 0, 0, 2 and 3%, with 3% above 600. By branch, counted from the lowest at each wavevector, the first 6 carry 20, 39, 9, 1, 1 and 2%, and the other 48 together 27%.", "These are the 8 modes with the largest shares of the heat on this mesh of 420 wavevectors, each with its number of equivalent wavevectors, its frequency, speed and lifetime, and their joint share: branch 2 at q = (0, 1/3, 0), ×2, 21 cm⁻¹, 2.4 km/s, 5.6 ps, 9.8%; branch 2 at q = (0, 0, 1/7), ×2, 16 cm⁻¹, 2.5 km/s, 5.2 ps, 6.9%; branch 1 at q = (0, 1/3, 0), ×2, 13 cm⁻¹, 1.6 km/s, 6.7 ps, 5.1%; branch 2 at q = (1/5, 0, 0), ×2, 12 cm⁻¹, 2.2 km/s, 4.9 ps, 4.3%; branch 2 at q = (1/5, 0, 1/7), ×4, 19 cm⁻¹, 2.2 km/s, 1.8 ps, 3.3%; branch 2 at q = (1/5, 1/3, 0), ×4, 24 cm⁻¹, 2.1 km/s, 1.6 ps, 3.2%; branch 2 at q = (0, 1/3, 1/7), ×4, 20 cm⁻¹, 2.2 km/s, 1.3 ps, 2.8%; branch 2 at q = (1/5, 1/3, 1/7), ×8, 24 cm⁻¹, 1.9 km/s, 0.98 ps, 2.6%. The modes nearest Γ also stand for the longer waves that the mesh misses, so their shares, and those of the lowest frequencies, depend on the mesh. The four-phonon rates are sampled at random, so the lifetime and share of a mode that is scattered mostly that way can be far off.", "It would be 46% higher without four-phonon scattering, the same with one isotope of each element, and the same by relaxation times. Tunnelling between modes gives 92% of it, or 0.57 W/(m K), which is left out of the shares of the heat above. In grains of 100 nm, whose walls scatter every phonon, it is 0.62 W/(m K), or 100% as much. That includes 0.57 W/(m K) of tunnelling, which was calculated again with the walls' scattering added to the modes' widths. Of the heat in those grains, tunnelling aside, half is carried below 27 cm⁻¹ and nine tenths below 191, and the lowest three branches carry 67%. With tunnelling, the conductivity within such a grain is 0.64 W/(m K) along a, 0.54 along b and 0.67 along c. Tunnelling isn't calculated again for the mean values without four-phonon scattering and with one isotope of each element, but is held at 0.57 W/(m K).", "By the fitted force constants, the lowest optical mode at Γ is 44 cm⁻¹, with 85% of its kinetic energy on O (72% on O3 and 10% on O2) and 12% on Cl; and the lowest mode of the waves that double the cell, at the zone-boundary point q = (1, 0, 0), is 31 cm⁻¹, with 55% of its kinetic energy on O (33% on O3 and 15% on O2), 34% on Cl and 11% on Ba. Under 40 cm⁻¹ the fit can be off by tens of cm⁻¹, and can hide a weak instability. A mode can be low because its atoms are heavy, so these shares needn't show which atom is held most loosely.", "At 300 K its phonons are strongly damped. Heat then also shifts their frequencies, which is left out, and can change the value by a third or more. The widths and the four-phonon share may be too high, and the conductivity too low, since the crystal has stiff bonds, with phonons up to 1077 cm⁻¹, and where such bonds swing, as in a molecular ion, this method can overstate four-phonon scattering.", "A separate calculation of its harmonic spectrum, by frozen waves, found no imaginary mode at its own wavevectors."]}, "run_times": {"this_property": ["Drawing of randomly displaced supercells: 2 s on 4 vCPUs (AMD EPYC).", "r²SCAN single point, 46 runs: from 6 s (90 atoms, 2 k-points) to 23 s (90 atoms, 6 k-points) on 16 vCPUs, summing to 7.6 min.", "r²SCAN single point, 36 runs: from 10 s (72 atoms, 1 k-point) to 19 s (90 atoms, 1 k-point) on 4 vCPUs (AMD EPYC), summing to 8.8 min.", "r²SCAN DFPT permittivity and Born charges with their ground state (18 atoms, 32 k-points, further k-points of its own for the field's response): 13 s on 16 vCPUs (AMD EPYC).", "phono3py and FourPhonon, phonon Boltzmann transport with three-phonon scattering and randomly sampled four-phonon processes, after a fit of force constants to given forces (18 atoms, 420 three-phonon q-points): 7.0 min on 16 vCPUs (AMD EPYC).", "Together these used 4.5 vCPU-hours."]}}